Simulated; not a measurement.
{"formula": "Na(NH3)I", "space_group": "P2_1/m", "property": "relaxed structure and formation energy", "method": {"name": "r²SCAN+rVV10", "program": "dft", "known_error": "On layered crystals in our tests, it missed measured formation enthalpies by 0.08 eV per atom and volumes by 1.9% on average. Its competing phases and elements may have used any of our builds. Put on one zero, their energies agreed within 0.13 meV per atom in nine of ten, but about one magnetic run in fifty ended in another state."}, "notes": ["A learned potential took the relaxation's first steps, and DFT finished it. No distortion of lower symmetry was looked for, except any that an order of spins or orbitals brings, so the crystal may be unstable against one.", "The values with spin–orbit coupling rest on a further run, with no atom moved. All the others leave it out.", "The hull is built from a list of measured and predicted phases of these elements, in the same method. Most of those were relaxed by a learned potential and then loosely by DFT, which in a few left the potential's cell as it was.", "The formation energy leaves out zero-point energy, which matters with so much hydrogen, and in our tests those of compounds rich in N–H bonds lay 0.06 to 0.19 eV per atom below their measured enthalpies.", "A label such as H1 counts that element's sites, in the structure's order.", "The formation energy is relative to bcc Na, N₂ molecules, H₂ molecules and solid I₂.", "Our list of phases has no other structure of this formula, so none was compared.", "The gap in r²SCAN+rVV10 is typically 20 to 30% too narrow, by our tests.", "With spin–orbit coupling a gap in r²SCAN+rVV10 is usually too narrow, so it needn't be nearer the real one than the gap without."], "values": {"formation_energy_eV_per_atom": -0.73, "energy_above_hull_meV_per_atom": 7, "cohesive_energy_eV_per_atom": 3.13, "band_gap_eV": 4.06, "gap_is_direct": true, "least_direct_gap_eV": 4.06, "density_g_per_cm3": 2.74, "volume_Å3_per_atom": 16.87, "magnetic_order": "none", "formation_energy_with_spin_orbit_eV_per_atom": -0.726, "band_gap_with_spin_orbit_eV": 3.88, "least_direct_gap_with_spin_orbit_eV": 3.88, "dimensions_of_bonding": 2, "is_polar": false, "nearest_neighbours_Å": {"N–H": 1.02, "Na–N": 2.39, "H–I": 2.91}, "neighbours": {"Na": "1 N at 2.39 Å and 4 I (1 at 3.13, 1 at 3.18 and 2 at 3.19 Å)", "N": "3 H at 1.02 Å and 1 Na at 2.39 Å", "H1": "1 N at 1.02 Å, facing 1 I at 2.91 Å (N–H···I 172°)", "H2": "1 N at 1.02 Å, facing 1 I at 3.09 Å (N–H···I 159°)", "I": "1 H at 2.91 Å (bonded to another atom) and 4 Na (1 at 3.13, 1 at 3.18 and 2 at 3.19 Å)"}, "shortest_distances_of_other_pairs_Å": {"Na–Na": 3.76}, "lowest_mixture_of_other_formulas": [{"formula": "Na(NH3)2I", "space_group": "C2/c", "share_of_atoms": 0.833, "formation_energy_eV_per_atom": -0.591, "structure_is_from": "Alexandria"}, {"formula": "NaI", "space_group": "Fm-3m", "share_of_atoms": 0.167, "formation_energy_eV_per_atom": -1.472, "structure_is_from": "the Materials Project"}], "energy_above_that_mixture_meV_per_atom": 7}, "structure": {"cell": {"a": 4.645, "b": 6.076, "c": 7.353, "beta": 102.75}, "sites": [["Na", "2e", 0.222, 0.25, 0.095], ["N", "2e", 0.9739, 0.25, 0.3468], ["H", "2e", 0.1221, 0.25, 0.4717], ["H", "4f", 0.1566, 0.6159, 0.6508], ["I", "2e", 0.6109, 0.25, 0.797]], "relaxed_in": "r²SCAN+rVV10", "before_relaxation": {"source": "a calculated one, made by putting other elements into a structure from the Materials Project or the Crystallography Open Database and relaxing it with the learned potential PET-OMat", "space_group": "P2_1/m", "cell": {"a": 4.808, "b": 6.231, "c": 7.811, "beta": 103.86}, "sites": [["Na", "2e", 0.2147, 0.25, 0.095], ["N", "2e", 0.9974, 0.25, 0.3462], ["H", "2e", 0.1404, 0.25, 0.4669], ["H", "4f", 0.1306, 0.6181, 0.6562], ["I", "2e", 0.5964, 0.25, 0.8118]]}}, "notes_on_the_results": {"notes": ["Through its 1 N and 4 I, Na shares edges with 4 Na, and corners with 4 Na (Na–I–Na 95 to 144°).", "The strongest bonds, judged by their lengths, form layers, and the shortest contact between those is H–H at 2.57 Å. Between atoms other than H it is N–N at 3.76 Å.", "No moments survive from a start with parallel spins.", "The band gap is direct, at Γ."]}, "run_times": {"relaxation_and_ground_state": ["r²SCAN+rVV10 single point, 2 runs (12 atoms): 9 s (54 k-points, spin-polarised) and 9 s (36 k-points) on 4 vCPUs (Intel Xeon).", "r²SCAN+rVV10 relaxation (12 atoms, 54 k-points, 10 steps): 24 s on 4 vCPUs (Intel Xeon).", "r²SCAN+rVV10 relaxation (12 atoms, 168 k-points, 2 steps): 22 s on 16 vCPUs (AMD EPYC).", "r²SCAN+rVV10 single point with band energies, 2 runs (12 atoms, 54 k-points): 7 s (bands at 5 k-points) and 14 s (bands at 120 k-points) on 4 vCPUs (Intel Xeon 6975P-C).", "r²SCAN+rVV10+SOC single point with band energies (12 atoms, 36 k-points, bands at 13 k-points): 9 s on 4 vCPUs (Intel Xeon 6975P-C).", "r²SCAN+rVV10+SOC single point with band energies (12 atoms, 36 k-points, with a search for the band edges over many further k-points): 3 s on one H100 GPU.", "Together these used 11 vCPU-minutes and 3 s of an H100."]}}